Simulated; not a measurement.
{"formula": "Y3Fe2Ni4", "space_group": "C2/m", "property": "electric field gradients and quadrupole couplings", "method": {"name": "r²SCAN", "program": "our DFT code", "known_error": "In our tests on 74 crystals, none a known magnet or with a U, 83 quadrupole couplings lay typically 10% from the measured ones, but small ones can be far off, and in four salts with nearly degenerate d orbitals Fe's Mössbauer splittings were mostly 1.6 to 3 times too large."}, "notes": ["The gradients are for atoms at rest. Vzz is the tensor's principal value of largest size. A coupling is the size of eQVzz/h, for the isotope's tabulated quadrupole moment Q (Stone, IAEA, INDC(NDS)-0833, 2021). A site's number counts its element's sites in the structure's order.", "The gradients are those of the magnetic state, whose order, uneven filling of the orbitals or slight distortion can give a site a gradient or an asymmetry that the structure's symmetry forbids. Where it makes a site's atoms differ, the largest is given. An NQR line leaves out the hyperfine field of that order, which would split it.", "The remaining notes are on the crystal's structure and ground state.", "r²SCAN puts the magnetic metals Cr, Fe and Co too low in energy beside many of their compounds, so one that has been made can seem unstable, most of all where that element is among its competing phases.", "r²SCAN can give a metal moments that are too large, or that the real one lacks, and can choose the wrong order."], "caution": "Some of these results are doubtful; see the notes after them.", "values": {"sites": {"Y1": {"Vzz_1e21_V_per_m2": -7.32, "asymmetry": 0.01}, "Y2": {"Vzz_1e21_V_per_m2": -4.12, "asymmetry": 0.1}, "Fe": {"Vzz_1e21_V_per_m2": 6.11, "asymmetry": 0.1}, "Ni1": {"Vzz_1e21_V_per_m2": -3.51, "asymmetry": 0.78, "Vzz_axis": "at 57° to its shortest bond (to Fe)", "isotope": "61Ni", "quadrupole_coupling_size_MHz": 13.8, "highest_NQR_line_MHz": 7.55}, "Ni2": {"Vzz_1e21_V_per_m2": 4.64, "asymmetry": 0.25, "Vzz_axis": "at 84° to its shortest bond (to Fe)", "isotope": "61Ni", "quadrupole_coupling_size_MHz": 18.2, "highest_NQR_line_MHz": 9.19}}}, "structure": {"cell": {"a": 9.804, "b": 3.993, "c": 8.09, "beta": 98.78}, "sites": [["Y", "2a", 0, 0, 0], ["Y", "4i", 0.3748, 0, 0.6223], ["Fe", "4i", 0.3259, 0, 0.2164], ["Ni", "4i", 0.0891, 0, 0.6411], ["Ni", "4i", 0.2637, 0, 0.9165]], "relaxed_in": "r²SCAN", "starting_structure": "a calculated one from the Alexandria database"}, "ground_state": {"method": "r²SCAN", "program": "our DFT code", "energy_above_hull_meV_per_atom": 42, "magnetic_order": "antiferromagnetic"}, "notes_on_the_results": {"notes": ["By Löwdin's projections, Ni1's d orbitals hold 8.85 electrons, and dxy + dx²−y² − (dxz + dyz)/2 − dz² is +0.02, with z along the axis of Vzz; Ni2's d orbitals hold 8.87 electrons, and dxy + dx²−y² − (dxz + dyz)/2 − dz² is −0.07, with z along the axis of Vzz. These counts move charge from anions to cations, so they compare only between sites with like neighbours, and to about 0.03 electron. A positive imbalance makes Vzz more positive, but uneven p orbitals, which aren't counted, often outweigh it.", "The gradient at Ni1 and Ni2 is less sure than the known error says. In our repeats of gradients over 0.3 × 10²¹ V/m² that passed our other checks, our DFT code's and VASP's sizes differed by over a quarter at 17 of 48 sites of Ni and 12 of 44 of Ir, against 4% of all others.", "At Y1, Y2 and Fe, a coarser mesh of k-points may change the gradient by up to a quarter, or by 0.04 × 10²¹ V/m² where it is small."]}, "run_times": {"this_property": ["Our DFT code, r²SCAN single point with electric field gradients, 2 runs (18 atoms, spin-polarised): 2.9 min (375 k-points) and 4.0 min (756 k-points) on 16 vCPUs (AMD EPYC).", "Our DFT code, r²SCAN single point (18 atoms, 375 k-points, spin-polarised): 4.3 min on 16 vCPUs (AMD EPYC).", "Together these used 3.0 vCPU-hours."]}}